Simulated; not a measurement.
{"formula": "La5Zn2In5", "space_group": "C2/m", "property": "electric field gradients and quadrupole couplings", "method": {"name": "r²SCAN", "program": "dft", "known_error": "In our tests on 74 crystals, 83 quadrupole couplings of various elements lay typically 10% from the measured ones, and within 25% four times in five, though small ones can be far off."}, "notes": ["The gradients are for atoms at rest. Vzz is the tensor's principal value of largest size. A coupling is the size of eQVzz/h, for the isotope's tabulated quadrupole moment Q (Stone, IAEA, INDC(NDS)-0833, 2021). A site's number counts its element's sites in the structure's order.", "Spin–orbit coupling is left out, which can move the gradients at and beside In. In our tests it moved some heavy elements' by next to nothing, and Bi's in Bi₂Se₃ by over half.", "At La1, La2, La3 and Zn, a coarser mesh of k-points may change the gradient by up to a quarter, or by 0.04 × 10²¹ V/m² where it is small."], "caution": "Some of these results are doubtful; see the notes after them.", "values": {"sites": {"La1": {"Vzz_1e21_V_per_m2": 8.17, "asymmetry": 0.04, "isotope": "139La", "quadrupole_coupling_size_MHz": 40.7, "highest_NQR_line_MHz": 8.72}, "La2": {"Vzz_1e21_V_per_m2": 5.64, "asymmetry": 0.87, "isotope": "139La", "quadrupole_coupling_size_MHz": 28.1, "highest_NQR_line_MHz": 5.53}, "La3": {"Vzz_1e21_V_per_m2": 11.4, "asymmetry": 0.89, "isotope": "139La", "quadrupole_coupling_size_MHz": 56.5, "highest_NQR_line_MHz": 11.1}, "Zn": {"Vzz_1e21_V_per_m2": 3.75, "asymmetry": 0.44, "isotope": "67Zn", "quadrupole_coupling_size_MHz": 11.1, "highest_NQR_line_MHz": 3.2}, "In1": {"Vzz_1e21_V_per_m2": -12.1, "asymmetry": 0.41, "Vzz_axis": "along b", "isotope": "115In", "quadrupole_coupling_size_MHz": 226, "highest_NQR_line_MHz": 37.1}, "In2": {"Vzz_1e21_V_per_m2": 8.3, "asymmetry": 0.45, "Vzz_axis": "towards a neighbouring In", "isotope": "115In", "quadrupole_coupling_size_MHz": 155, "highest_NQR_line_MHz": 25.4}, "In3": {"Vzz_1e21_V_per_m2": -15.1, "asymmetry": 0.27, "Vzz_axis": "along b", "isotope": "115In", "quadrupole_coupling_size_MHz": 281, "highest_NQR_line_MHz": 46.6}}}, "structure": {"cell": {"a": 16.629, "b": 4.946, "c": 10.709, "beta": 129.48}, "sites": [["La", "2a", 0, 0, 0], ["La", "4i", 0.132, 0, 0.4385], ["La", "4i", 0.164, 0, 0.8333], ["Zn", "4i", 0.3456, 0, 0.7949], ["In", "2d", 0, 0.5, 0.5], ["In", "4i", 0.2581, 0, 0.2703], ["In", "4i", 0.4703, 0, 0.1714]], "relaxed_in": "r²SCAN", "starting_structure": "a calculated one from the Alexandria database"}, "ground_state": {"method": "r²SCAN", "program": "dft", "energy_above_hull_meV_per_atom": 59, "magnetic_order": "none"}, "notes_on_the_results": {"notes": ["By Löwdin's projections, In1's p orbital along the axis of Vzz holds 0.89 electrons, and the two across it 0.64 each on average; In2's p orbital along the axis of Vzz holds 0.76 electrons, and the two across it 0.93 each on average; In3's p orbital along the axis of Vzz holds 0.87 electrons, and the two across it 0.80 each on average. These counts move charge from anions to cations, so they compare only between sites with like neighbours, and to about 0.03 electron. In our tests such counts followed large changes of a gradient, but not always those of about 10%.", "Where the asymmetry is near 1, Vzz's sign and axis say little."]}, "run_times": {"this_property": ["r²SCAN single point with electric field gradients, 2 runs (12 atoms): 19 s (288 k-points) and 34 s (648 k-points) on 16 vCPUs (AMD EPYC).", "r²SCAN single point (12 atoms, 288 k-points): 28 s on 16 vCPUs (AMD EPYC).", "Together these used 22 vCPU-minutes."]}}